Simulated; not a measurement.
{"formula": "Rh3Ir2Pd", "space_group": "P4/mmm", "property": "plasma frequency and Fermi velocity", "method": {"name": "r²SCAN", "program": "The DFT code and BoltzTraP2 26.3.1", "known_error": "In our tests on 28 metals, its plasma frequencies missed the measured ones by 13% in the median and were mostly too high, most of all in the magnets Fe and FeSn, at 1.7 and 2.6 times the measured."}, "notes": ["BoltzTraP2 interpolated the bands from 1467 irreducible k-points. The sums over the Fermi surface are at 300 K, without spin–orbit coupling. The plasma frequency is Drude's, unscreened. All electrons are taken to have one mean free path λ, which isn't calculated. Correlations that make electrons heavier are left out."], "structure": {"cell": {"a": 2.707, "c": 11.53}, "sites": [["Rh", "1a", 0, 0, 0], ["Rh", "2g", 0, 0, 0.3265], ["Ir", "2h", 0.5, 0.5, 0.1671], ["Pd", "1d", 0.5, 0.5, 0.5]], "relaxed_in": "r²SCAN", "starting_structure": "a calculated one from the Alexandria database"}, "values": {"plasma_frequency_eV": 7.3, "rms_fermi_velocity_1e5_m_per_s": 4.87, "resistivity_times_mean_free_path_1e-16_ohm_m2": 4.88, "lowest_plasma_frequency_eV": 6.2, "highest_plasma_frequency_eV": 7.79, "resistivity_times_mean_free_path_along_best_axis_1e-16_ohm_m2": 4.29, "resistivity_times_mean_free_path_along_worst_axis_1e-16_ohm_m2": 6.72}, "ground_state": {"method": "r²SCAN", "program": "dft", "energy_above_hull_meV_per_atom": 31, "magnetic_order": "none"}, "notes_on_the_results": {"notes": ["The plasma frequency is 7.79 eV in the ab plane and 6.20 along c, with a root mean square of 7.30. On their own k-mesh, these sums have 1.21 states per eV and atom at the Fermi level.", "The resistivity times λ is 4.29 × 10⁻¹⁶ Ω m² in the ab plane and 6.72 along c, with a harmonic mean of 4.88."]}, "run_times": {"this_property": ["r²SCAN single point with band energies, 5 runs (6 atoms, 512 k-points): from 15 s (bands at 98 k-points) to 26 s (bands at 320 k-points) on 4 vCPUs (AMD EPYC), summing to 1.8 min.", "r²SCAN single point with band energies, 3 runs (6 atoms, 512 k-points): from 9 s (bands at 734 k-points) to 12 s (bands at 588 k-points) on 16 vCPUs (AMD EPYC), summing to 32 s.", "BoltzTraP2, band interpolation and Boltzmann transport, 4 runs (6 atoms): from 9 s (14 bands, 98 irreducible k-points) to 29 s (15 bands, 1,467 irreducible k-points) on 4 vCPUs (AMD EPYC), summing to 66 s.", "Together these used 20 vCPU-minutes."]}}